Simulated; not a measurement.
{"formula": "SnF4", "space_group": "I4_1/a", "property": "spin–orbit splittings at the band edges", "method": {"name": "r²SCAN with spin–orbit coupling", "program": "dft", "known_error": "In our tests on 11 semiconductors with no atom heavier than tellurium, r²SCAN's split-off energies were typically 5% under the measured ones (in Carrier and Wei, arXiv:cond-mat/0403409), while its gaps are usually too narrow, and its spin splittings have had only one test against measurement (Sakano et al., arXiv:1205.3005)."}, "notes": ["The bands, and so the gap, were made self-consistent with spin–orbit coupling, with no atom moved.", "The crystal has an inversion, which with time reversal keeps every level twofold, so no band's spins are split.", "Coordinates of k are in the reciprocal axes of the conventional cell.", "The remaining notes are on the crystal's structure and ground state.", "The gap of a halide in r²SCAN is typically 25 to 35% too narrow, by our tests."], "structure": {"origin_choice": 2, "cell": {"a": 4.906, "c": 9.774}, "sites": [["Sn", "4a", 0, 0.25, 0.125], ["F", "16f", 0.1718, 0.0465, 0.3019]], "relaxed_in": "r²SCAN", "starting_structure": "a calculated one from the Alexandria database"}, "values": {"r²SCAN_gap_without_the_coupling_eV": 4.37, "r²SCAN_gap_with_the_coupling_eV": 4.38, "valence_top_at": "zone-boundary point k = (0, 0, 1)", "conduction_bottom_at": "Γ", "valence_spin_splitting_meV": 0, "valence_spin_splitting_coefficient_α_eV_Å": 0, "conduction_spin_splitting_meV": 0, "conduction_spin_splitting_coefficient_α_eV_Å": 0}, "ground_state": {"method": "r²SCAN", "program": "dft", "energy_above_hull_meV_per_atom": 21, "magnetic_order": "none"}, "notes_on_the_results": {"notes": ["Without the coupling, neither edge is a threefold level that lies clear of the other bands, so no split-off energy is given.", "The remaining notes are on the crystal's structure and ground state.", "The crystal's relaxation began in space group C2/c with 10 atoms in the primitive cell, and ended within 0.03 Å of the higher symmetry of space group I4_1/a.", "The crystal lies 21 meV per atom above another structure of this formula, a measured one (COD 1528582) in space group I4/mmm."]}, "run_times": {"this_property": ["r²SCAN+SOC single point with band energies (10 atoms, 75 k-points, with a search for the band edges over many further k-points): 8 s on 16 vCPUs (AMD EPYC)."]}}